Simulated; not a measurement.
{"formula": "La2RhGe", "space_group": "Amm2", "property": "electric field gradients and quadrupole couplings", "method": {"name": "r²SCAN", "program": "dft", "known_error": "In our tests on 74 crystals, 83 quadrupole couplings of various elements lay typically 10% from the measured ones, and within 25% four times in five, though small ones can be far off."}, "notes": ["The gradients are for atoms at rest. Vzz is the tensor's principal value of largest size. A coupling is the size of eQVzz/h, for the isotope's tabulated quadrupole moment Q (Stone, IAEA, INDC(NDS)-0833, 2021). A site's number counts its element's sites in the structure's order."], "caution": "Some of these results are doubtful; see the notes after them.", "values": {"sites": {"La1": {"Vzz_1e21_V_per_m2": 12.8, "asymmetry": 0.09, "Vzz_axis": "along c (towards a neighbouring Rh)", "isotope": "139La", "quadrupole_coupling_size_MHz": 64.0, "highest_NQR_line_MHz": 13.7}, "La2": {"Vzz_1e21_V_per_m2": 9.14, "asymmetry": 1.0, "isotope": "139La", "quadrupole_coupling_size_MHz": 45.5, "highest_NQR_line_MHz": 8.71}, "Rh": {"Vzz_1e21_V_per_m2": -9.15, "asymmetry": 0.4}, "Ge": {"Vzz_1e21_V_per_m2": -4.32, "asymmetry": 0.68, "isotope": "73Ge", "quadrupole_coupling_size_MHz": 20.5, "highest_NQR_line_MHz": 3.28}}}, "structure": {"cell": {"a": 4.327, "b": 4.401, "c": 10.681}, "sites": [["La", "2a", 0, 0, 0], ["La", "2b", 0.5, 0, 0.2837], ["Rh", "2a", 0, 0, 0.7255], ["Ge", "2b", 0.5, 0, 0.5794]], "relaxed_in": "r²SCAN", "starting_structure": "a calculated one from the Open Quantum Materials Database"}, "ground_state": {"method": "r²SCAN", "program": "dft", "energy_above_hull_meV_per_atom": 71, "magnetic_order": "none"}, "notes_on_the_results": {"notes": ["At Rh and Ge, a coarser mesh of k-points may change the gradient by up to a quarter, or by 0.04 × 10²¹ V/m² where it is small.", "Where the asymmetry is near 1, Vzz's sign and axis say little."]}, "run_times": {"this_property": ["r²SCAN single point with electric field gradients, 2 runs (4 atoms): 24 s (3,840 k-points) and 50 s (9,750 k-points) on 16 vCPUs (AMD EPYC)."]}}